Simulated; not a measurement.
{"material": "amorphous SiO₂/largely crystalline HfO₂ with an oxide layer of 75% Zr and 25% Pm", "family": "dipole layers between amorphous silica and largely crystalline hafnia", "design": {"dopant": "Zr", "codopant": "Pm", "share": 25}, "added_cations_1e14_per_cm2": {"Pm": 1.81, "Zr": 5.44}, "method": "Learned potentials made this structure. NEP89 quenched the two films, and PET-MAD relaxed them, and then, with every mass set to 25 u, melted the middle of the stack at 5000 K, held it at 3200 K for 4.5 ps, cooled it to 1400 K in 9 ps and then to 100 K, and relaxed it. r²SCAN in our DFT code at 500 eV (PAW, Γ point, dipole correction) then relaxed it for up to 12 steps, towards 0.12 eV/Å. Atoms tagged 0 stayed where the potentials put them, and those tagged 2 moved as one body. The undoped stacks' and crystalline oxides' values were calculated beforehand in our DFT code, with the same PAW files. A threshold shift is the vacuum step of a blank, which is the same stack with a layer of HfO₂, less this stack's. The learned potential is poor for open 4f shells, so it melted La in place of Pm, and only the DFT relaxation tells the two apart. There Pm is trivalent, with its 4f electrons held in the core, so their levels are left out of the gap.", "check_against_measurements": "This method missed its check: for six elements, differences between mean shifts were 0.32 V off, where 0.25 was allowed and predicting no change gives 0.44. That supports a large change's direction, and not its size. The other quantities are unchecked. No measured shift was compared for Pm. No measured shift was compared for Zr.", "limits": "There is no silicon channel, gate metal or fixed charge, and the layer was put at the interface by hand. The potentials have no explicit long-range electrostatics. PET-MAD's energies favour large dipoles more than r²SCAN's do, so it probably exaggerates differences between layers. The slab's free faces can set its gap. The melt's height is fixed by an assumed volume for each oxide, which the added thickness mostly repeats.", "note": "This is one small glass. Its step scatters from glass to glass by 0.6 to 1.2 V, depending on the layer, so only the mean of many is a prediction. A state's shares are as our DFT code divides it among the atoms, and another division would give other shares.", "caution": "Some of these results are doubtful; see the notes after them.", "zero_of_the_shifts": "The blank only adds HfO₂ to HfO₂, which should shift nothing, yet its vacuum step lies 0.26 ± 0.05 V from that of the stack with no layer, for an unknown cause. So the zero of these shifts is unsure by about that much, and those from the blank were mostly more negative than the measured ones. This layer's mean shift is negative from the blank and positive from the stack with no layer, so the calculation doesn't show which way it moves a threshold.", "threshold_shift_of_all_cells_V": {"mean": -0.224, "standard_error": 0.069, "cells": 126, "mean_from_the_stack_with_no_layer": 0.037}, "r2SCAN": {"vacuum_step_hafnia_less_silica_eV": -1.559, "slab_gap_eV": 4.04, "highest_filled_state_shares": {"O": 0.94, "Si": 0.03, "Hf": 0.01, "Zr": 0.0, "Pm": 0.02}, "lowest_empty_state_shares": {"O": 0.41, "Si": 0.0, "Hf": 0.32, "Zr": 0.25, "Pm": 0.01}, "threshold_shift_V": -0.263, "largest_force_left_eV_per_angstrom": 0.095, "dopants": {"Pm": {"effective_coordination_number": 6.1, "oxygen_bond_angstrom": 2.382, "share_of_its_oxygens_on_Si": 0.23, "share_of_its_oxygens_on_Hf": 0.77}, "Zr": {"effective_coordination_number": 4.69, "oxygen_bond_angstrom": 2.055, "share_of_its_oxygens_on_Si": 0.35, "share_of_its_oxygens_on_Hf": 0.65}}, "Si_O_Si_bridges": 43, "oxygens_on_one_Si": 10, "O_O_bonds": 0}, "structure_from_the_learned_potentials": {"cell_angstrom": [10.5, 10.5, 29.0], "elements": "O O Si O O O O O O Si Si Si Si O O Si O Si O O O Si Si O O Si O O Si O O O O Si O Si Si O O Si O O O O O O O O Si O O O Si O O O O Si Si Si Si O Si Si O O O O O Si O O Hf O O Hf O Hf Hf O O O Hf Hf O O Hf O Hf O Hf O O O Hf O Hf O O O O O Hf O O O O O O O O O O O O O O O O Hf O O Hf Hf O O O Hf O O Hf Hf O O O Hf O O Hf Hf O Hf Hf Hf O O O Zr O Zr Zr O O Zr O Pm O Zr O O Zr O Pm O O O O", "tags": "11001001010010001110111011101010100111100110100101100101011000010011101021212121212121112222221211111221222211121111211111121122221122221221212211111111111111111111111", "positions_angstrom": [[0.286, 0.984, 12.86], [4.327, 8.558, 9.811], [0.344, 5.976, 6.132], [9.718, 9.804, 5.321], [3.436, 10.34, 11.47], [4.152, 6.838, 7.819], [7.251, 0.693, 5.205], [7.858, 5.712, 9.001], [0.529, 8.757, 7.44], [7.054, 9.34, 10.938], [0.458, 9.596, 8.812], [3.5, 6.407, 6.392], [5.372, 4.879, 11.844], [6.832, 5.11, 6.682], [0.654, 3.058, 7.864], [5.507, 4.121, 6.551], [6.955, 10.368, 9.695], [9.622, 8.348, 11.227], [6.895, 7.868, 10.297], [6.113, 8.684, 7.825], [2.824, 2.568, 9.026], [4.334, 3.163, 9.44], [7.656, 6.443, 10.409], [4.323, 5.068, 5.935], [0.309, 8.34, 12.31], [1.59, 7.469, 12.811], [5.935, 3.592, 12.653], [5.189, 3.599, 8.059], [1.247, 2.076, 8.964], [5.562, 2.706, 5.679], [6.78, 5.488, 11.304], [8.28, 10.356, 7.408], [7.531, 0.443, 14.056], [6.818, 10.139, 8.092], [4.544, 0.043, 5.289], [3.043, 9.003, 10.682], [3.971, 1.342, 11.701], [6.05, 9.68, 12.156], [9.812, 8.97, 9.734], [5.759, 1.071, 5.842], [3.595, 9.379, 7.439], [4.704, 5.911, 12.877], [4.814, 1.903, 10.419], [9.48, 6.137, 7.062], [2.604, 2.164, 11.983], [8.721, 3.647, 7.412], [3.735, 7.748, 5.43], [1.79, 9.261, 9.716], [0.486, 8.895, 5.805], [0.561, 2.158, 10.422], [9.102, 6.82, 11.066], [1.92, 6.02, 6.61], [4.563, 8.34, 8.243], [0.499, 3.541, 12.606], [1.916, 9.595, 5.361], [4.457, 4.415, 10.509], [0.292, 7.362, 5.236], [6.536, 9.658, 13.724], [1.271, 4.494, 13.629], [8.717, 0.44, 5.937], [3.476, 9.358, 5.811], [0.119, 4.393, 5.654], [10.071, 3.192, 6.648], [0.986, 2.146, 11.976], [9.642, 1.796, 5.935], [0.574, 0.648, 8.436], [9.934, 9.326, 15.39], [2.758, 7.834, 11.761], [0.493, 4.414, 15.108], [8.234, 5.179, 7.549], [8.476, 9.368, 11.75], [5.866, 0.78, 7.438], [6.598, 5.926, 22.268], [10.237, 1.72, 16.132], [4.849, 7.039, 21.977], [6.724, 6.843, 18.374], [6.597, 4.553, 23.74], [4.811, 4.403, 19.66], [1.351, 3.262, 23.368], [4.868, 6.07, 18.379], [3.1, 4.553, 23.739], [6.616, 0.383, 20.114], [8.349, 8.512, 23.364], [3.097, 1.76, 18.434], [1.352, 9.767, 21.782], [10.141, 0.391, 20.054], [8.366, 4.215, 19.697], [10.1, 3.074, 19.801], [3.098, 5.926, 22.266], [3.098, 9.803, 23.74], [10.099, 0.679, 22.264], [10.099, 4.555, 23.741], [3.099, 2.112, 23.795], [6.599, 7.362, 23.793], [1.347, 9.528, 19.624], [1.35, 4.517, 21.784], [10.073, 6.889, 18.548], [3.295, 5.594, 16.402], [4.563, 3.198, 18.07], [2.162, 0.042, 14.971], [6.652, 5.695, 20.165], [8.347, 4.517, 21.785], [8.349, 3.262, 23.368], [10.079, 8.37, 19.919], [10.099, 2.114, 23.792], [3.098, 7.362, 23.791], [4.849, 1.79, 21.978], [10.099, 7.365, 23.792], [4.626, 0.378, 18.066], [1.083, 8.158, 17.878], [6.459, 8.501, 19.42], [8.347, 9.767, 21.78], [1.248, 5.907, 12.864], [5.703, 1.748, 15.604], [10.136, 5.643, 20.163], [3.199, 8.436, 19.46], [8.348, 7.041, 21.977], [2.992, 5.672, 20.042], [6.63, 3.253, 19.65], [6.724, 2.584, 14.098], [3.334, 8.23, 16.626], [1.211, 5.607, 18.086], [10.18, 1.656, 18.231], [6.599, 0.676, 22.268], [1.397, 0.358, 18.083], [3.039, 3.12, 20.0], [10.098, 9.805, 23.734], [1.35, 8.512, 23.364], [4.849, 9.764, 21.783], [1.35, 1.794, 21.977], [8.352, 9.66, 19.588], [1.353, 4.264, 19.708], [4.85, 4.515, 21.782], [6.6, 2.112, 23.794], [6.6, 9.803, 23.739], [4.85, 8.51, 23.366], [1.415, 3.023, 17.979], [8.349, 1.793, 21.976], [3.099, 0.676, 22.268], [2.953, 6.837, 18.096], [1.349, 7.042, 21.976], [4.822, 9.727, 19.689], [10.098, 5.927, 22.268], [4.85, 3.261, 23.366], [8.705, 3.17, 17.687], [5.169, 9.591, 14.635], [8.753, 2.68, 14.25], [9.684, 0.79, 14.505], [7.058, 4.098, 15.429], [8.374, 7.888, 15.757], [4.026, 0.812, 14.946], [3.052, 0.415, 20.143], [4.739, 1.391, 13.149], [8.977, 4.068, 15.846], [3.109, 2.092, 16.295], [4.634, 6.975, 14.868], [8.527, 8.188, 17.888], [1.572, 8.983, 15.904], [7.319, 8.286, 14.082], [2.05, 7.812, 14.322], [2.282, 3.939, 16.175], [2.702, 3.983, 14.18], [6.538, 1.849, 17.791], [8.394, 5.648, 18.26], [8.511, 0.446, 18.072], [6.509, 7.221, 16.41], [9.267, 6.199, 15.828]]}, "structure_after_r2SCAN": {"cell_angstrom": [10.5, 10.5, 29.0], "elements": "O O Si O O O O O O Si Si Si Si O O Si O Si O O O Si Si O O Si O O Si O O O O Si O Si Si O O Si O O O O O O O O Si O O O Si O O O O Si Si Si Si O Si Si O O O O O Si O O Hf O O Hf O Hf Hf O O O Hf Hf O O Hf O Hf O Hf O O O Hf O Hf O O O O O Hf O O O O O O O O O O O O O O O O Hf O O Hf Hf O O O Hf O O Hf Hf O O O Hf O O Hf Hf O Hf Hf Hf O O O Zr O Zr Zr O O Zr O Pm O Zr O O Zr O Pm O O O O", "tags": "11001001010010001110111011101010100111100110100101100101011000010011101021212121212121112222221211111221222211121111211111121122221122221221212211111111111111111111111", "positions_angstrom": [[0.185, 1.07, 12.838], [4.304, 8.589, 9.81], [0.344, 5.976, 6.132], [9.718, 9.804, 5.321], [3.34, 10.43, 11.42], [4.152, 6.838, 7.819], [7.251, 0.693, 5.205], [7.871, 5.71, 9.01], [0.529, 8.757, 7.44], [6.942, 9.335, 10.895], [0.458, 9.596, 8.812], [3.5, 6.407, 6.392], [5.25, 4.981, 11.8], [6.832, 5.11, 6.682], [0.654, 3.058, 7.864], [5.507, 4.121, 6.551], [6.892, 10.387, 9.682], [9.525, 8.43, 11.188], [6.824, 7.849, 10.28], [6.113, 8.684, 7.825], [2.832, 2.559, 9.003], [4.313, 3.199, 9.444], [7.612, 6.436, 10.416], [4.323, 5.068, 5.935], [0.223, 8.523, 12.252], [1.447, 7.573, 12.735], [5.628, 3.648, 12.633], [5.189, 3.599, 8.059], [1.26, 2.066, 8.941], [5.562, 2.706, 5.679], [6.742, 5.458, 11.305], [8.28, 10.356, 7.408], [7.332, 0.449, 13.959], [6.818, 10.139, 8.092], [4.544, 0.043, 5.289], [3.019, 9.054, 10.674], [3.889, 1.41, 11.759], [5.887, 9.677, 12.065], [9.755, 9.022, 9.696], [5.759, 1.071, 5.842], [3.595, 9.379, 7.439], [4.612, 6.076, 12.777], [4.766, 1.985, 10.498], [9.48, 6.137, 7.062], [2.534, 2.247, 12.053], [8.721, 3.647, 7.412], [3.735, 7.748, 5.43], [1.766, 9.232, 9.7], [0.486, 8.895, 5.805], [0.563, 2.124, 10.385], [9.035, 6.884, 11.087], [1.92, 6.02, 6.61], [4.563, 8.34, 8.243], [0.335, 3.627, 12.408], [1.916, 9.595, 5.361], [4.383, 4.511, 10.438], [0.292, 7.362, 5.236], [6.384, 9.642, 13.618], [1.003, 4.64, 13.441], [8.717, 0.44, 5.937], [3.476, 9.358, 5.811], [0.119, 4.393, 5.654], [10.071, 3.192, 6.648], [0.92, 2.201, 11.944], [9.642, 1.796, 5.935], [0.574, 0.648, 8.436], [9.751, 9.406, 15.272], [2.691, 7.911, 11.771], [0.207, 4.478, 14.896], [8.234, 5.179, 7.549], [8.363, 9.435, 11.698], [5.866, 0.78, 7.438], [6.322, 5.974, 22.039], [9.984, 1.814, 15.976], [4.573, 7.088, 21.748], [6.45, 6.875, 18.149], [6.32, 4.602, 23.511], [4.567, 4.441, 19.46], [1.074, 3.311, 23.139], [4.612, 6.099, 18.195], [2.824, 4.602, 23.51], [6.312, 0.437, 19.861], [8.073, 8.561, 23.135], [2.838, 1.825, 18.212], [1.076, 9.816, 21.552], [9.886, 0.417, 19.833], [8.101, 4.244, 19.494], [9.842, 3.102, 19.604], [2.822, 5.974, 22.036], [2.822, 9.852, 23.511], [9.823, 0.728, 22.035], [9.823, 4.604, 23.512], [2.823, 2.161, 23.566], [6.323, 7.411, 23.564], [1.067, 9.538, 19.406], [1.074, 4.566, 21.555], [9.802, 6.871, 18.25], [3.098, 5.671, 16.222], [4.376, 3.178, 17.935], [2.119, 0.063, 14.904], [6.391, 5.744, 19.949], [8.071, 4.566, 21.556], [8.073, 3.31, 23.139], [9.801, 8.386, 19.661], [9.823, 2.163, 23.563], [2.822, 7.41, 23.562], [4.573, 1.839, 21.748], [9.823, 7.414, 23.563], [4.343, 0.377, 17.741], [0.856, 8.146, 17.706], [6.164, 8.545, 19.187], [8.071, 9.816, 21.551], [0.937, 6.054, 12.686], [5.66, 1.792, 15.638], [9.871, 5.687, 19.911], [2.93, 8.473, 19.292], [8.072, 7.09, 21.747], [2.704, 5.721, 19.824], [6.37, 3.291, 19.546], [6.495, 2.642, 14.031], [3.146, 8.306, 16.524], [0.966, 5.583, 17.818], [9.911, 1.675, 18.04], [6.322, 0.725, 22.038], [1.137, 0.34, 17.838], [2.765, 3.169, 19.787], [9.822, 9.854, 23.505], [1.074, 8.561, 23.135], [4.572, 9.812, 21.554], [1.074, 1.842, 21.748], [8.087, 9.651, 19.365], [1.081, 4.29, 19.487], [4.574, 4.564, 21.553], [6.324, 2.161, 23.564], [6.323, 9.852, 23.51], [4.573, 8.558, 23.137], [1.149, 3.024, 17.778], [8.072, 1.842, 21.747], [2.822, 0.725, 22.039], [2.698, 6.858, 17.91], [1.072, 7.091, 21.746], [4.523, 9.758, 19.442], [9.822, 5.976, 22.039], [4.574, 3.31, 23.137], [8.368, 3.141, 17.544], [5.056, 9.501, 14.573], [8.518, 2.727, 14.108], [9.44, 0.85, 14.356], [6.889, 4.256, 15.236], [8.2, 7.937, 15.599], [3.988, 0.759, 15.093], [2.803, 0.478, 19.9], [4.633, 1.361, 13.236], [8.744, 4.102, 15.732], [2.919, 2.237, 16.087], [4.386, 7.07, 14.77], [8.234, 8.217, 17.711], [1.374, 9.066, 15.802], [7.235, 8.29, 13.89], [1.884, 7.821, 14.269], [2.031, 4.048, 15.966], [2.455, 4.236, 14.009], [6.305, 1.816, 17.827], [8.086, 5.643, 18.044], [8.24, 0.446, 17.873], [6.29, 7.23, 16.18], [9.199, 6.316, 15.907]]}, "notes_on_the_results": {"known_limit": "Where our DFT code holds a lanthanide's 4f shell in the core, it uses pslibrary's PAW files with an added f projector. That projector was set by agreement with VASP, so a repeat in VASP isn't wholly independent. "}, "run_times": ["melt and quench of 2 cells with the learned potential PET-MAD, 64 runs (167 atoms): 2,367 to 5,759 s each on 4 vCPUs (AMD EPYC, Intel Xeon).", "r²SCAN relaxation in our DFT code, 127 runs (167 atoms): 127 to 958 s each on 16 vCPUs (AMD EPYC, Intel Xeon).", "HSE06 single point in our DFT code, 4 runs (167 atoms): 510 to 1,216 s each on 16 vCPUs (AMD EPYC, Intel Xeon)."]}